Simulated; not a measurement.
{"formula": "La2RhAu", "space_group": "Amm2", "property": "relaxed structure and formation energy", "method": {"name": "r²SCAN", "program": "our DFT code", "known_error": "On alloys and other crystals with few anions or none in our tests, it missed measured formation enthalpies by 0.05 eV per atom and volumes by 1.5% on average. Its competing phases and elements may have used one too. Put on one zero, their energies agreed within 0.13 meV per atom in nine of ten, but about one magnetic run in fifty ended in another state."}, "notes": ["A learned potential took the relaxation's first steps, and DFT finished it. No distortion of lower symmetry was looked for, except any that an order of spins or orbitals brings, so the crystal may be unstable against one.", "The values with spin–orbit coupling rest on a further run, with no atom moved. All the others leave it out. In our tests on six compounds, our DFT code and VASP differed by 0.01 eV per atom on average in the coupling's effect on the formation energy.", "The hull is built from a list of measured and predicted phases of these elements, in the same method. Most of those were relaxed by a learned potential and then loosely by DFT, which in a few left the potential's cell as it was.", "In our tests the cohesive energies of 22 transition metals missed by 0.4 eV per atom on average, and a compound carries its elements' errors in proportion.", "The states at the Fermi level are averaged over about 0.1 eV.", "A label such as La1 counts that element's sites, in the structure's order.", "The formation energy is relative to double hcp La, fcc Rh and fcc Au."], "caution": "Some of these results are doubtful; see the notes after them.", "structure": {"cell": {"a": 4.601, "b": 4.133, "c": 10.831}, "sites": [["La", "2a", 0, 0, 0], ["La", "2b", 0.5, 0, 0.2857], ["Rh", "2a", 0, 0, 0.7584], ["Au", "2b", 0.5, 0, 0.5718]], "relaxed_in": "r²SCAN", "before_relaxation": {"source": "a calculated one from the Alexandria database", "space_group": "Amm2", "cell": {"a": 4.634, "b": 4.102, "c": 10.938}, "sites": [["La", "2a", 0, 0, 0], ["La", "2b", 0.5, 0, 0.2829], ["Rh", "2a", 0, 0, 0.7535], ["Au", "2b", 0.5, 0, 0.5674]]}}, "values": {"formation_energy_eV_per_atom": -0.841, "energy_above_hull_meV_per_atom": 15, "cohesive_energy_eV_per_atom": 5.02, "band_gap_eV": 0.0, "states_at_fermi_level_per_eV_per_atom": 0.6, "unenhanced_sommerfeld_coefficient_mJ_per_K2_per_mol_of_atoms": 1.41, "density_g_per_cm3": 9.32, "volume_Å3_per_atom": 25.74, "magnetic_order": "none", "formation_energy_with_spin_orbit_eV_per_atom": -0.853, "band_gap_with_spin_orbit_eV": 0.0, "states_at_fermi_level_with_spin_orbit_per_eV_per_atom": 0.59, "dimensions_of_bonding": 3, "is_polar": true, "nearest_neighbours_Å": {"La–Rh": 2.62, "Rh–Au": 3.06, "La–Au": 3.1}, "neighbours": {"La1": "3 Rh (1 at 2.62 and 2 at 3.48 Å), 4 Au at 3.19 Å and 6 La (2 at 3.86 and 4 at 3.87 Å)", "La2": "3 Au at 3.10 Å, 4 Rh at 3.11 Å and 6 La (2 at 3.86 and 4 at 3.87 Å)", "Rh": "7 La (1 at 2.62, 4 at 3.11 and 2 at 3.48 Å) and 2 Au at 3.06 Å", "Au": "2 Rh at 3.06 Å and 7 La (3 at 3.10 and 4 at 3.19 Å)"}, "lowest_mixture_of_other_formulas": [{"formula": "LaAu", "space_group": "Cmcm", "share_of_atoms": 0.5, "formation_energy_eV_per_atom": -0.9, "structure_is_from": "the Materials Project"}, {"formula": "LaRh", "space_group": "P6_3/mmc", "share_of_atoms": 0.5, "formation_energy_eV_per_atom": -0.812, "structure_is_from": "Alexandria"}], "energy_above_that_mixture_meV_per_atom": 15}, "notes_on_the_results": {"notes": ["Another structure of this formula, one from Alexandria in space group P2_1/m, lies 10 meV per atom below the crystal. That structure has a formation energy of −0.851 eV per atom and 26.0 Å³ per atom, and is listed with 8 atoms in its primitive cell. On its own mesh of k-points, that structure's gap is zero in r²SCAN.", "No lower state came from starting with parallel or opposed spins."]}, "run_times": {"relaxation_and_ground_state": ["The learned potential PET-MAD, first guess at the structure, which DFT may not use (4 atoms): 14 s on 4 vCPUs (Intel Xeon).", "Our DFT code, r²SCAN single point, 9 runs: from 9 s (4 atoms, 320 k-points, light settings) to 35 s (8 atoms, 160 k-points, spin-polarised, light settings) on 4 vCPUs (AMD EPYC), summing to 3.1 min.", "Our DFT code, r²SCAN single point, 2 runs (8 atoms, 192 k-points, spin-polarised, light settings): 23 s each on 16 vCPUs (AMD EPYC).", "Our DFT code, r²SCAN relaxation (4 atoms, 420 k-points, 8 steps): 33 s on 4 vCPUs (AMD EPYC).", "Our DFT code, r²SCAN relaxation (4 atoms, 2,112 k-points, 6 steps): 40 s on 16 vCPUs (AMD EPYC).", "Our DFT code, r²SCAN single point with band energies (4 atoms, 420 k-points, bands at 351 k-points): 29 s on 4 vCPUs (AMD EPYC).", "Our DFT code, r²SCAN single point with density of states (4 atoms, 1,755 k-points): 13 s on 16 vCPUs (AMD EPYC).", "Our DFT code, r²SCAN+SOC single point with density of states (4 atoms, 1,755 k-points): 47 s on 16 vCPUs (AMD EPYC).", "Together these used 56 vCPU-minutes."]}}